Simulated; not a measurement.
{"formula": "V2Rh3Zn", "space_group": "P4/mmm", "property": "magnetocrystalline anisotropy and orbital moments", "method": {"name": "r²SCAN with spin–orbit coupling, in the projected form, by second variation, summed by tetrahedra", "program": "dft", "known_error": "On 20 ferromagnetic metals in our tests, given their measured structures and orders, it had the measured easy direction for 16 and the anisotropy constant within a factor of two for 10, but another order can reverse its sign. r²SCAN has no unique form for spins that can tilt. On 60 random magnets with small cells, in the DFT code but with smearing, older PAW data and coarser k-meshes, the spin–orbit part in its multicollinear form, which we trust less, differed from the projected form's by a median of 21%, and had the other sign for 6. In the projected form, second variation came within 10% of self-consistent runs for 56 of the 58 of those that had both."}, "notes": ["The anisotropy is for 0 K, and includes the dipolar energy. We haven't tested the orbital moments against measurements.", "An element's sites are numbered as they come in the structure.", "The remaining notes are on the crystal's structure and ground state.", "r²SCAN can give a metal moments that are too large, or that the real one lacks, and can choose the wrong order."], "structure": {"cell": {"a": 2.811, "c": 10.254}, "sites": [["V", "2g", 0, 0, 0.1731], ["Rh", "1c", 0.5, 0.5, 0], ["Rh", "2h", 0.5, 0.5, 0.3309], ["Zn", "1b", 0, 0, 0.5]], "relaxed_in": "r²SCAN", "starting_structure": "a calculated one from the Alexandria database"}, "values": {"anisotropy_constant_MJ_per_m3": -0.13, "anisotropy_energy_meV_per_magnetic_atom": -0.033, "easy_plane_at_right_angles_to": "c", "direction_is_clear_of_the_k_point_error": true, "orbital_moments_μB": {"spins along c": {"V": 0.006, "Rh1": 0.005, "Rh2": 0.002}, "spins along a": {"V": -0.003, "Rh1": 0.011, "Rh2": 0.005}}}, "ground_state": {"method": "r²SCAN", "program": "dft", "energy_above_hull_meV_per_atom": 26, "magnetic_order": "antiferromagnetic"}, "notes_on_the_results": {"notes": ["In the calculated order, spins are parallel out to 6.65 Å, and opposed in all of the V–V pairs at 6.71 Å and in none at 7.22 Å. The real crystal's pattern can be another.", "Spin–orbit coupling is added to the collinear state by second variation. In r²SCAN the spin moments within atomic spheres are V ±0.92, Rh1 ±0.06, Rh2 ±0.03 μB.", "The spins lie in the plane at right angles to c. Along c they cost 0.0332 meV per magnetic atom more, so K = −0.131 MJ/m³, to within about 0.008 from the k-points and how they are summed.", "In meV per magnetic atom, the energy along a less that along c is made of −0.0169 from spin–orbit coupling in second variation with smearing, +0.0016 from removing the smearing and −0.0179 from the dipolar fields between the atoms (without a sample's shape). Half the change in each element's spin–orbit energy is V −0.0110, Rh −0.0071, Zn +0.0022. That splits what two elements cause together equally between them, and would add up to the first part if second order were exact.", "Orbital moments are means over a site's atoms, projected on orthogonalised (Löwdin) atomic orbitals, in second variation, and positive where parallel to the atom's spin.", "The dipolar part is summed over the spin density of the run without spin–orbit coupling. It leaves out each atom's field on itself, taking an atom to be all the points that lie nearest to it. With touching spheres as the atoms, it would be −0.0186 meV per magnetic atom, in place of −0.0179.", "In its projected form, r²SCAN sees the spin density only along the direction that is being tested, so a tilt of the spins away from that direction has no exchange field.", "The finest k-mesh has 1,936 points. The directions' energies are summed on it by tetrahedra, which have no smearing but converge more slowly with the k-mesh. The density, the spin and orbital moments and the elements' shares have a Gaussian smearing of 0.1 eV. The PAW data and the cutoff, of 495 eV, are the defaults of the DFT code."]}, "run_times": {"this_property": ["r²SCAN single point (12 atoms, 242 k-points, spin-polarised): 12 s on 4 vCPUs (Intel Xeon).", "NumPy and SciPy, dipolar sum over the spin density: 3 s on 4 vCPUs (Intel Xeon).", "r²SCAN single point with force-theorem magnetic anisotropy, continued from the converged state, 2 runs (12 atoms, 242 k-points, spin-polarised): 60 s and 4.3 min (1,936-point k-mesh for the non-self-consistent bands) on 4 vCPUs (Intel Xeon).", "Together these used 22 vCPU-minutes."]}}